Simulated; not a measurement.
{"formula": "Tl2SeBr6", "space_group": "I4/m", "property": "spin–orbit splittings at the band edges", "method": {"name": "r²SCAN with spin–orbit coupling", "program": "dft", "known_error": "In our tests on 11 semiconductors with no atom heavier than tellurium, r²SCAN's split-off energies were typically 5% under the measured ones (in Carrier and Wei, arXiv:cond-mat/0403409), while its gaps are usually too narrow, and its spin splittings have had only one test against measurement (Sakano et al., arXiv:1205.3005)."}, "notes": ["The bands, and so the gap, were made self-consistent with spin–orbit coupling, with no atom moved.", "The crystal has an inversion, which with time reversal keeps every level twofold, so no band's spins are split.", "Coordinates of k are in the reciprocal axes of the conventional cell.", "The remaining notes are on the crystal's structure and ground state.", "Without spin–orbit coupling, the gap in r²SCAN+rVV10 of a halide of Tl or Pb is typically about 10% too narrow."], "structure": {"cell": {"a": 7.174, "c": 10.601}, "sites": [["Tl", "4d", 0, 0.5, 0.25], ["Se", "2a", 0, 0, 0], ["Br", "4e", 0, 0, 0.2436], ["Br", "8h", 0.2165, 0.2862, 0]], "relaxed_in": "r²SCAN+rVV10", "starting_structure": "a calculated one, made by putting other elements into a structure from the Materials Project or the Crystallography Open Database and relaxing it with the learned potential PET-OMat"}, "values": {"r²SCAN_gap_without_the_coupling_eV": 1.85, "r²SCAN_gap_with_the_coupling_eV": 1.79, "valence_top_at": "Γ", "conduction_bottom_at": "zone-boundary point k = (0.5, 0, 0.5)", "valence_split_off_energy_eV": 0.26, "valence_spin_splitting_meV": 0, "valence_spin_splitting_coefficient_α_eV_Å": 0, "conduction_spin_splitting_meV": 0, "conduction_spin_splitting_coefficient_α_eV_Å": 0}, "ground_state": {"method": "r²SCAN+rVV10", "program": "dft", "energy_above_hull_meV_per_atom": 0, "magnetic_order": "none"}, "notes_on_the_results": {"notes": ["Without the coupling, the valence edge at Γ has three levels within 184 meV. With it, the second pair of levels there lies 145 meV lower than the first, and the third 367 meV lower. That fits one threefold level which the crystal field has split, with a split-off energy of 262 meV, though the levels' orbitals weren't examined.", "Without the coupling, the conduction edge isn't a threefold level that lies clear of the other bands, so it gets no split-off energy."]}, "run_times": {"this_property": ["r²SCAN single point, 2 runs (9 atoms): 6 s (144 k-points) and 8 s (4×4×4 k-mesh) on 4 vCPUs.", "r²SCAN single point with band energies, 4 runs (9 atoms, 4×4×4 k-mesh): from 8 s (bands at 39 k-points) to 16 s (bands at 54 k-points) on 4 vCPUs, summing to 43 s.", "r²SCAN+SOC single point with band energies (9 atoms, 4×4×4 k-mesh, with a search for the band edges over many further k-points): 17 s on 16 vCPUs (Intel Xeon).", "Together these used 8.3 vCPU-minutes."]}}